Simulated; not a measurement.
{"formula": "MnHfSe3", "space_group": "Ama2", "property": "refractive index and optical absorption", "method": {"name": "r²SCAN+rVV10 by independent particles, moved to HSE06's gap, without excitons, local fields, phonons or spin–orbit coupling", "program": "dft", "known_error": "We have no test on magnets, and in our tests on 54 other crystals with direct gaps over 1.2 eV, it missed the refractive index measured below the gap by 3% on average."}, "notes": ["In a magnet one shift for all transitions is crude, and those within an ion's own shell, which colour many such crystals, are missing. Its magnetic order, with its orbitals, has less symmetry than the given structure, and so adds to any difference between polarisations. Domains, or warmth, would average that part out. Local fields would lower the index and the absorption most for light polarised perpendicular to its layers. In our tests on four layered semiconductors, that index less the one within the layers was 0.2 to 0.6 too high, so a large birefringence may be half the real one, and a small one many times too small or of the wrong sign.", "The onsets share the error of HSE06's gap. In our tests on eight chalcogenides of divalent manganese, HSE06 missed the measured gap by 0.3 eV on average, and was about 1 eV too narrow in the one oxide.", "The remaining notes are on the crystal's structure and ground state.", "Without a U, the gap in r²SCAN+rVV10 of a compound with moments on an open d shell can be several times too narrow.", "r²SCAN+rVV10 can choose the wrong magnetic order, or give one to a crystal that really has none."], "caution": "Some of these results are doubtful; see the notes after them.", "structure": {"cell": {"a": 3.803, "b": 19.097, "c": 6.582}, "sites": [["Mn", "4b", 0.25, 0.1529, 0], ["Hf", "4b", 0.25, 0.3433, 0.0416], ["Se", "4b", 0.25, 0.0911, 0.3515], ["Se", "4b", 0.25, 0.2494, 0.6852], ["Se", "4b", 0.25, 0.4188, 0.3517]], "relaxed_in": "r²SCAN+rVV10", "starting_structure": "a calculated one from the Alexandria database"}, "values": {"refractive_index_at_long_wavelengths": 2.92, "electronic_permittivity": 8.52, "refractive_index_at_589_nm": 3.51, "refractive_index_at_589_nm_by_polarisation": {"along a": 3.71, "along b": 3.24, "along c": 3.56}, "birefringence_at_long_wavelengths": 0.278, "birefringence_at_589_nm": 0.473, "abbe_number": null, "onset_of_direct_absorption_at_1_per_μm_eV": 1.99, "onset_above_band_gap_eV": 0.47, "onset_of_direct_absorption_at_10_per_μm_eV": 2.41, "direct_absorption_at_589_nm_per_μm": 3.2, "efficiency_of_an_ideal_solar_cell_0.5_μm_thick_by_direct_absorption_percent": 19.4}, "ground_state": {"method": "r²SCAN+rVV10", "program": "dft", "energy_above_hull_meV_per_atom": 92, "magnetic_order": "antiferromagnetic"}, "notes_on_the_results": {"notes": ["Every transition is moved up by 0.64 eV, which makes the least direct gap 1.52 eV, as in HSE06. That is also its band gap.", "The transition across r²SCAN+rVV10's least direct gap is weak: its Kane energy 2|p|²/m is 0.01 eV, as a mean over polarisations (0.03 along a, 0.01 along b and 0.00 along c). The first transition at that point whose mean Kane energy is 1 eV or more lies 1.23 eV higher.", "Direct absorption that is under 1 per μm, but can still matter in a thick piece, begins at the least direct gap of 1.52 eV.", "Some polarisation reaches 1 per μm at 1.95 eV, and at 2.06 eV all of them do, a spread of 0.11 eV. By axis, it is first reached at 1.95 eV along a, 2.06 eV along b and 1.96 eV along c.", "Up to 9 eV, the mean ε₂, smoothed by 0.1 eV, has peaks of 11 at 3.6 eV and 8.4 at 6.6 eV.", "Light of 589 nm lies above the direct gap, so the index there is the real part of a complex one, which we haven't tested and which can change fast with the wavelength. The mean index rises by 0.3011 from 656 to 486 nm, for an Abbe number of 8.3, which doesn't count, since the crystal absorbs at or near those wavelengths.", "Sunlight (AM1.5G) offers 28.5 mA/cm² above the band gap of 1.52 eV, of which a film 500 nm thick on a mirror, with no reflection at its front, absorbs 17.5. With only the radiative loss of a perfect absorber with that gap, a film's efficiency would be 19.4%.", "The order of its spins splits polarisations that the given structure makes alike, so the spread of the onsets is unsure, and the birefringence may owe something to that order.", "The remaining notes are on the crystal's structure and ground state.", "The crystal's relaxation moved far from the starting structure.", "A non-collinear magnetic order, of which none was calculated, is likely to be lower.", "In its magnetic order, a distortion strains the crystal by up to 0.3% and shifts atoms by up to 0.03 Å, which is averaged out in the structure that is given."]}, "run_times": {"this_property": ["HSE06 single point with band energies (20 atoms, 15 k-points, bands at 7 k-points, spin-polarised): 77 s on 32 vCPUs (AMD EPYC).", "r²SCAN+rVV10 single point with independent-particle optics (20 atoms, 100 k-points, 306 bands, k·p interpolation between the k-points, spin-polarised): 4.0 min on 16 vCPUs (AMD EPYC).", "r²SCAN+rVV10 single point with independent-particle optics (20 atoms, 100 k-points, 1 k-point for the optics, 70 empty bands, spin-polarised): 2.2 min on 16 vCPUs (AMD EPYC).", "Together these used 2.3 vCPU-hours."]}}